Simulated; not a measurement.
{"formula": "Ba2SiTe4", "space_group": "P2_1/m", "property": "band gap under pressure", "method": {"name": "r²SCAN+rVV10, from cells of slightly less and more volume with the shape and atoms relaxed, at 0 K", "program": "dft", "known_error": "In our tests of r²SCAN on nine mostly stiff crystals without moments, the gap's dE/d ln V was on average 1.0 eV from the measured one and its dE/dP 7 meV per GPa, though a soft crystal's error per GPa can be many times that."}, "notes": ["The slopes leave out spin–orbit coupling, which can change them.", "The remaining notes are on the crystal's structure and ground state.", "The gap in r²SCAN+rVV10 is typically 20 to 30% too narrow, by our tests.", "With spin–orbit coupling a gap in r²SCAN+rVV10 is usually too narrow, so it needn't be nearer the real one than the gap without."], "caution": "The crystal's structure or ground state is in some doubt; see the notes after the results.", "structure": {"cell": {"a": 7.491, "b": 7.601, "c": 9.634, "beta": 108.84}, "sites": [["Ba", "2e", 0.2176, 0.25, 0.0497], ["Ba", "2e", 0.2785, 0.25, 0.575], ["Si", "2e", 0.7911, 0.25, 0.2077], ["Te", "2e", 0.5924, 0.25, 0.3738], ["Te", "2e", 0.6257, 0.25, 0.9354], ["Te", "4f", 0.0093, 0.5076, 0.2702]], "relaxed_in": "r²SCAN+rVV10", "starting_structure": "a calculated one from the Materials Project"}, "values": {"gap_slope_with_pressure_meV_per_GPa": -79.3, "gap_slope_with_log_volume_eV": 2.05, "least_direct_gap_slope_with_log_volume_eV": 2.23, "hydrostatic_bulk_modulus_GPa": 25.9}, "ground_state": {"method": "r²SCAN+rVV10", "program": "dft", "energy_above_hull_meV_per_atom": 3, "band_gap_eV": 1.41, "band_gap_with_spin_orbit_eV": 1.27, "magnetic_order": "none"}, "notes_on_the_results": {"notes": ["With 2% less and more volume (steps of 0.02 in ln V), and the shape and atoms relaxed, the pressure changes by +0.54 and −0.49 GPa, which is a bulk modulus of 25.9 GPa. Each 1% of volume changes a by 0.53%, b by 0.31% and c by 0.10%, and the angles too.", "The r²SCAN+rVV10 gap changes by −43 meV when squeezed and by +39 meV when stretched, so dE/d ln V is 2.05 eV and dE/dP is −79.3 meV per GPa.", "The least direct gap changes by −46 meV when squeezed and by +43 meV when stretched, so its dE/d ln V is 2.23 eV and its dE/dP is −86.1 meV per GPa.", "The remaining notes are on the crystal's structure and ground state.", "Learned potentials relaxed some other structures of this formula and put them higher, and DFT didn't calculate them, so one may still be lower."]}, "run_times": {"this_property": ["r²SCAN+rVV10 relaxation in a fixed cell, 9 runs (14 atoms, 72 k-points): from 14 s (1 step) to 54 s (5 steps) on 16 vCPUs (AMD EPYC), summing to 3.9 min.", "r²SCAN+rVV10 single point with band energies, 3 runs (14 atoms, 3×3×3 k-mesh, bands at 41 k-points): 10 to 13 s each on 16 vCPUs (AMD EPYC), summing to 33 s.", "Together these used 71 vCPU-minutes."]}}